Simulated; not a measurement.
{"material": "amorphous SiO₂/largely crystalline HfO₂ with an oxide layer of 75% Ag and 25% Be", "family": "dipole layers between amorphous silica and largely crystalline hafnia", "design": {"dopant": "Be", "codopant": "Ag", "share": 75}, "added_cations_1e14_per_cm2": {"Ag": 5.44, "Be": 1.81}, "method": "Learned potentials made this structure. NEP89 quenched the two films, and PET-MAD relaxed them, and then, with every mass set to 25 u, melted the middle of the stack at 5000 K, held it at 3200 K for 4.5 ps, cooled it to 1400 K in 9 ps and then to 100 K, and relaxed it. r²SCAN at 500 eV (PAW, Γ point, dipole correction) then relaxed it for up to 12 steps, towards 0.12 eV/Å. Atoms tagged 0 stayed where the potentials put them, and those tagged 2 moved as one body. The undoped stacks' and crystalline oxides' values were calculated beforehand in the DFT code, with the same PAW files. A threshold shift is the vacuum step of a blank, which is the same stack with a layer of HfO₂, less this stack's.", "check_against_measurements": "This method missed its check: for six elements, differences between mean shifts were 0.32 V off, where 0.25 was allowed and predicting no change gives 0.44. That supports a large change's direction, and not its size. The other quantities are unchecked. No measured shift was compared for Ag. No measured shift was compared for Be.", "limits": "There is no silicon channel, gate metal or fixed charge, and the layer was put at the interface by hand. The potentials have no explicit long-range electrostatics. PET-MAD's energies favour large dipoles more than r²SCAN's do, so it probably exaggerates differences between layers. The slab's free faces can set its gap. The melt's height is fixed by an assumed volume for each oxide, which the added thickness mostly repeats.", "note": "This is one small glass. Its step scatters from glass to glass by 0.6 to 1.2 V, depending on the layer, so only the mean of many is a prediction. A state's shares are as the DFT code divides it among the atoms, and another division would give other shares.", "zero_of_the_shifts": "The blank only adds HfO₂ to HfO₂, which should shift nothing, yet its vacuum step lies 0.26 ± 0.05 V from that of the stack with no layer, for an unknown cause. So the zero of these shifts is unsure by about that much, and those from the blank were mostly more negative than the measured ones.", "threshold_shift_of_all_cells_V": {"mean": -0.872, "standard_error": 0.078, "cells": 122, "mean_from_the_stack_with_no_layer": -0.612}, "r2SCAN": {"vacuum_step_hafnia_less_silica_eV": 1.524, "slab_gap_eV": 2.15, "highest_filled_state_shares": {"Si": 0.0, "O": 0.95, "Hf": 0.04, "Ag": 0.01, "Be": 0.0}, "lowest_empty_state_shares": {"Si": 0.15, "O": 0.57, "Hf": 0.01, "Ag": 0.26, "Be": 0.01}, "threshold_shift_V": -3.499, "largest_force_left_eV_per_angstrom": 0.098, "dopants": {"Ag": {"effective_coordination_number": 4.07, "oxygen_bond_angstrom": 2.398, "share_of_its_oxygens_on_Si": 0.67, "share_of_its_oxygens_on_Hf": 0.58}, "Be": {"effective_coordination_number": 3.27, "oxygen_bond_angstrom": 1.596, "share_of_its_oxygens_on_Si": 0.4, "share_of_its_oxygens_on_Hf": 0.6}}, "Si_O_Si_bridges": 41, "oxygens_on_one_Si": 14, "O_O_bonds": 0}, "structure_from_the_learned_potentials": {"cell_angstrom": [10.5, 10.5, 29.0], "elements": "Si Si O O O Si O Si Si O O Si O O Si O O O O O O Si O O Si Si Si Si O O O Si O O O O Si O Si O O O O O Si O O O Si O O Si O Si O O Si O O O Si O Si O O O O O Si O Si O O O O Hf O Hf O Hf O O Hf O Hf Hf O O Hf O O O Hf O Hf O Hf O O O Hf O Hf O Hf Hf O Hf O O O O O O O O O O O O Hf O O O O Hf Hf O O Hf O O O Hf Hf Hf O Hf O O Hf O O O O O Ag Ag Ag Be Ag Ag Ag O Be O O", "tags": "0110110001000111101101101011110110011101111111001001001110100000110001002121111122221222211212122111112211122121112121212212121212222122211122111111111111111", "positions_angstrom": [[5.265, 9.789, 6.53], [7.557, 5.779, 9.639], [0.881, 4.754, 14.146], [4.364, 3.748, 6.935], [8.705, 5.273, 10.687], [1.694, 4.327, 12.888], [2.082, 4.79, 7.586], [4.171, 7.804, 8.544], [0.012, 1.104, 7.257], [3.723, 0.71, 13.606], [4.382, 6.175, 8.263], [0.307, 8.926, 6.266], [2.952, 1.602, 7.74], [7.976, 6.623, 12.967], [9.024, 9.643, 11.114], [8.814, 5.916, 15.748], [5.607, 7.839, 13.04], [5.263, 8.869, 7.908], [9.632, 2.882, 11.173], [8.654, 0.623, 10.52], [6.665, 4.502, 9.056], [3.699, 9.746, 10.893], [1.791, 2.92, 9.492], [0.81, 10.486, 6.369], [8.322, 1.968, 11.411], [8.231, 9.89, 6.502], [2.973, 9.793, 13.846], [6.521, 6.746, 12.288], [2.178, 2.762, 13.195], [3.891, 2.476, 15.523], [0.596, 0.721, 8.755], [9.004, 4.3, 16.111], [0.821, 4.746, 11.544], [3.448, 6.298, 5.894], [4.139, 8.991, 5.604], [7.792, 9.149, 12.025], [3.608, 2.271, 13.973], [6.971, 2.652, 10.888], [2.056, 1.378, 9.073], [2.903, 9.242, 12.275], [9.341, 8.468, 10.024], [7.291, 6.333, 18.166], [6.637, 6.745, 10.605], [5.805, 5.335, 12.671], [10.028, 4.358, 10.643], [4.746, 3.063, 13.136], [1.498, 8.148, 5.474], [10.365, 4.466, 9.062], [8.334, 1.834, 14.615], [6.758, 9.815, 5.844], [2.825, 8.132, 7.685], [5.906, 3.397, 9.941], [8.307, 6.558, 8.355], [2.994, 7.885, 6.077], [3.834, 8.3, 10.049], [2.728, 0.351, 10.124], [4.575, 4.418, 12.289], [8.932, 0.849, 6.894], [10.229, 9.57, 12.183], [9.318, 9.075, 5.576], [3.603, 5.219, 7.155], [0.397, 2.699, 7.147], [4.455, 2.186, 7.542], [5.073, 0.924, 6.705], [4.66, 4.047, 10.718], [3.123, 5.106, 12.605], [5.297, 2.321, 8.941], [10.45, 8.149, 7.684], [1.056, 3.74, 8.255], [5.092, 10.41, 11.16], [9.045, 8.014, 8.513], [8.076, 9.159, 7.935], [2.07, 5.672, 23.466], [3.88, 1.83, 18.519], [9.065, 5.672, 23.462], [7.555, 7.578, 16.652], [2.406, 6.255, 15.959], [2.339, 7.036, 17.784], [0.009, 4.427, 16.789], [7.305, 10.386, 19.25], [9.059, 2.863, 23.522], [2.064, 0.422, 23.472], [0.316, 1.714, 23.1], [0.32, 0.46, 21.516], [0.048, 9.724, 15.844], [9.072, 9.551, 22.002], [9.07, 0.423, 23.474], [0.316, 3.186, 21.714], [3.818, 6.962, 23.098], [9.476, 0.788, 15.03], [4.924, 10.471, 17.002], [5.567, 8.112, 23.525], [7.165, 4.506, 18.761], [5.563, 0.421, 23.458], [9.054, 8.174, 13.389], [7.325, 0.455, 21.516], [2.068, 4.299, 21.995], [0.073, 2.283, 18.932], [2.031, 3.976, 19.834], [5.415, 3.786, 17.521], [3.908, 3.825, 19.086], [5.52, 9.692, 19.811], [9.063, 4.297, 21.996], [7.303, 5.708, 21.516], [0.49, 6.225, 15.449], [3.865, 10.358, 18.903], [6.87, 1.591, 15.261], [5.56, 4.302, 21.998], [2.07, 2.864, 23.523], [9.193, 9.865, 19.846], [2.068, 8.114, 23.524], [3.564, 5.617, 18.312], [2.078, 9.932, 19.766], [6.872, 1.538, 18.38], [7.322, 8.432, 21.713], [5.61, 4.188, 19.97], [5.563, 5.67, 23.477], [0.544, 0.025, 17.468], [3.805, 0.453, 21.511], [1.548, 10.002, 14.534], [5.568, 9.543, 21.995], [5.56, 2.862, 23.523], [0.296, 7.367, 13.803], [3.818, 8.428, 21.705], [5.752, 7.897, 15.895], [3.812, 1.712, 23.092], [0.262, 4.27, 18.922], [3.814, 3.176, 21.697], [3.497, 8.684, 17.686], [7.317, 6.961, 23.1], [0.32, 8.432, 21.703], [0.322, 5.709, 21.511], [7.31, 3.182, 21.703], [0.353, 0.455, 19.371], [0.32, 6.966, 23.094], [2.069, 9.55, 21.997], [3.822, 5.705, 21.514], [5.585, 1.876, 16.83], [7.702, 9.129, 17.781], [0.769, 6.269, 18.723], [7.313, 1.716, 23.094], [9.072, 8.112, 23.526], [8.878, 3.364, 14.785], [0.557, 7.913, 16.605], [8.956, 4.427, 19.767], [8.154, 1.63, 12.965], [1.684, 7.3, 12.028], [9.547, 7.368, 19.59], [0.544, 1.111, 12.914], [4.514, 9.038, 16.457], [6.166, 0.006, 13.191], [6.522, 10.31, 9.529], [4.009, 4.779, 15.927], [8.73, 8.669, 15.256], [5.16, 8.055, 14.463], [3.906, 8.908, 14.818], [8.004, 3.68, 17.164]]}, "structure_after_r2SCAN": {"cell_angstrom": [10.5, 10.5, 29.0], "elements": "Si Si O O O Si O Si Si O O Si O O Si O O O O O O Si O O Si Si Si Si O O O Si O O O O Si O Si O O O O O Si O O O Si O O Si O Si O O Si O O O Si O Si O O O O O Si O Si O O O O Hf O Hf O Hf O O Hf O Hf Hf O O Hf O O O Hf O Hf O Hf O O O Hf O Hf O Hf Hf O Hf O O O O O O O O O O O O Hf O O O O Hf Hf O O Hf O O O Hf Hf Hf O Hf O O Hf O O O O O Ag Ag Ag Be Ag Ag Ag O Be O O", "tags": "0110110001000111101101101011110110011101111111001001001110100000110001002121111122221222211212122111112211122121112121212212121212222122211122111111111111111", "positions_angstrom": [[5.265, 9.789, 6.53], [7.554, 5.78, 9.647], [0.892, 4.695, 14.17], [4.364, 3.748, 6.935], [8.705, 5.277, 10.687], [1.672, 4.255, 12.903], [2.082, 4.79, 7.586], [4.171, 7.804, 8.544], [0.012, 1.104, 7.257], [3.769, 0.704, 13.674], [4.382, 6.175, 8.263], [0.307, 8.926, 6.266], [2.952, 1.602, 7.74], [7.924, 6.602, 12.989], [8.994, 9.61, 11.146], [8.813, 5.968, 15.75], [5.536, 7.827, 13.023], [5.263, 8.869, 7.908], [9.58, 2.835, 11.073], [8.593, 0.577, 10.533], [6.665, 4.502, 9.056], [3.7, 9.762, 10.91], [1.799, 2.92, 9.481], [0.81, 10.486, 6.369], [8.285, 1.94, 11.405], [8.231, 9.89, 6.502], [2.964, 9.815, 13.866], [6.488, 6.752, 12.292], [2.184, 2.705, 13.194], [3.888, 2.555, 15.529], [0.596, 0.721, 8.755], [8.974, 4.35, 16.11], [0.788, 4.637, 11.566], [3.448, 6.298, 5.894], [4.139, 8.991, 5.604], [7.753, 9.078, 12.019], [3.62, 2.273, 13.996], [6.934, 2.638, 10.902], [2.056, 1.378, 9.073], [2.896, 9.289, 12.283], [9.334, 8.47, 10.019], [7.266, 6.383, 18.127], [6.625, 6.748, 10.595], [5.769, 5.332, 12.641], [10.006, 4.327, 10.64], [4.738, 3.027, 13.093], [1.498, 8.148, 5.474], [10.365, 4.466, 9.062], [8.307, 1.884, 14.626], [6.758, 9.815, 5.844], [2.825, 8.132, 7.685], [5.897, 3.398, 9.943], [8.307, 6.558, 8.355], [2.994, 7.885, 6.077], [3.851, 8.323, 10.042], [2.741, 0.35, 10.108], [4.558, 4.39, 12.275], [8.932, 0.849, 6.894], [10.187, 9.566, 12.22], [9.318, 9.075, 5.576], [3.603, 5.219, 7.155], [0.397, 2.699, 7.147], [4.455, 2.186, 7.542], [5.073, 0.924, 6.705], [4.639, 4.054, 10.692], [3.092, 5.054, 12.585], [5.297, 2.321, 8.941], [10.45, 8.149, 7.684], [1.056, 3.74, 8.255], [5.091, 10.436, 11.196], [9.045, 8.014, 8.513], [8.076, 9.159, 7.935], [2.106, 5.806, 23.48], [3.935, 1.889, 18.527], [9.101, 5.806, 23.476], [7.56, 7.644, 16.661], [2.468, 6.24, 15.894], [2.415, 7.058, 17.714], [-0.004, 4.434, 16.753], [7.339, 10.452, 19.263], [9.095, 2.996, 23.536], [2.1, 0.555, 23.486], [0.352, 1.847, 23.114], [0.356, 0.594, 21.53], [0.045, 9.767, 15.867], [9.108, 9.685, 22.016], [9.106, 0.557, 23.487], [0.352, 3.32, 21.727], [3.854, 7.096, 23.112], [9.469, 0.869, 15.065], [4.908, 10.531, 16.964], [5.603, 8.246, 23.539], [7.201, 4.586, 18.801], [5.599, 0.555, 23.472], [9.082, 8.108, 13.399], [7.361, 0.588, 21.53], [2.104, 4.433, 22.008], [0.127, 2.341, 18.878], [2.052, 4.077, 19.843], [5.423, 3.844, 17.537], [3.934, 3.88, 19.121], [5.552, 9.787, 19.819], [9.099, 4.431, 22.01], [7.339, 5.842, 21.53], [0.531, 6.183, 15.478], [3.901, 10.411, 18.905], [6.834, 1.615, 15.232], [5.596, 4.436, 22.012], [2.106, 2.998, 23.536], [9.227, 9.968, 19.859], [2.104, 8.248, 23.538], [3.594, 5.646, 18.283], [2.12, 10.036, 19.778], [6.904, 1.582, 18.359], [7.358, 8.566, 21.727], [5.636, 4.29, 19.979], [5.599, 5.804, 23.49], [0.528, 0.004, 17.508], [3.841, 0.586, 21.524], [1.523, 10.043, 14.51], [5.604, 9.677, 22.009], [5.596, 2.996, 23.536], [0.281, 7.246, 13.748], [3.854, 8.562, 21.719], [5.766, 7.978, 15.879], [3.848, 1.846, 23.106], [0.292, 4.31, 18.908], [3.85, 3.31, 21.711], [3.568, 8.709, 17.712], [7.353, 7.095, 23.114], [0.356, 8.566, 21.717], [0.358, 5.843, 21.525], [7.346, 3.316, 21.717], [0.387, 0.53, 19.401], [0.356, 7.1, 23.108], [2.105, 9.684, 22.01], [3.858, 5.839, 21.528], [5.581, 1.939, 16.857], [7.732, 9.199, 17.77], [0.805, 6.293, 18.573], [7.349, 1.849, 23.108], [9.108, 8.246, 23.539], [8.807, 3.429, 14.771], [0.649, 7.952, 16.484], [9.007, 4.523, 19.768], [8.167, 1.634, 12.966], [1.984, 7.189, 12.33], [9.77, 7.406, 19.778], [0.448, 1.133, 13.039], [4.545, 9.08, 16.478], [6.182, -0.002, 13.262], [6.519, 10.108, 9.634], [4.251, 4.94, 15.906], [8.766, 8.698, 15.231], [5.124, 8.061, 14.465], [3.85, 8.874, 14.82], [7.991, 3.74, 17.182]]}, "run_times": ["melt and quench of 2 cells with the learned potential PET-MAD, 64 runs (157 atoms): 2,013 to 5,368 s each on 4 vCPUs (AMD EPYC, Intel Xeon).", "r²SCAN relaxation, 124 runs (157 atoms): 107 to 749 s each on 16 vCPUs (AMD EPYC, Intel Xeon).", "HSE06 single point, 4 runs (157 atoms): 592 to 692 s each on 16 vCPUs (AMD EPYC)."]}